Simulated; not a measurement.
{"formula": "Ce3Sn7", "space_group": "Cmmm", "property": "Bader charges", "method": {"name": "r²SCAN, with Bader's analysis of the density", "program": "our DFT code", "known_error": "In our tests on over 100 crystals, our DFT code's and VASP's mean charges of an element differed by 0.01 e in the median, and by about 0.3 e at most, in perchlorates, where our DFT code's match a calculation with all the electrons."}, "notes": ["Sites are numbered by element in the order of the structure's list, and are given only where an element's atoms differ by 0.05 e or more.", "A Bader charge is not an oxidation state: in a salt it's usually smaller, and in an alloy it also counts how the atoms share the space.", "Our own script averages the atoms' charges, and gives any maximum of the density on a bond between two like atoms of a non-metal or metalloid to those atoms.", "Electrons between the atoms, as in an electride, count as an atom's unless the density has a maximum there.", "The values leave out spin–orbit coupling.", "The remaining notes are on the crystal's structure and ground state.", "r²SCAN leaves the 4f electron of trivalent Ce at the Fermi level, which can make an insulator a metal. A partly filled 4f shell has several states in r²SCAN, and a calculation can end in one that is up to 0.1 eV per atom above the lowest.", "r²SCAN can give a metal moments that are too large, or that the real one lacks, and can choose the wrong order."], "caution": "The crystal's structure or ground state is in some doubt; see the notes after the results.", "structure": {"cell": {"a": 4.554, "b": 26.01, "c": 4.639}, "sites": [["Ce", "2a", 0, 0, 0], ["Ce", "4i", 0, 0.183, 0], ["Sn", "2c", 0.5, 0, 0.5], ["Sn", "4i", 0, 0.4071, 0], ["Sn", "4j", 0, 0.0939, 0.5], ["Sn", "4j", 0, 0.2878, 0.5]], "relaxed_in": "r²SCAN", "starting_structure": "a calculated one from the Materials Project"}, "values": {"mean_charges_e": {"Ce": 1.31, "Sn": -0.56}, "charges_of_unlike_sites_e": {"Sn1": -0.41, "Sn2": -0.48, "Sn3": -0.47, "Sn4": -0.81}, "mean_basin_volumes_Å3": {"Ce": 22.6, "Sn": 29.6}}, "ground_state": {"method": "r²SCAN", "program": "our DFT code", "energy_above_hull_meV_per_atom": 0, "magnetic_order": "antiferromagnetic", "kind_of_order_is_decided_in_this_method": false}, "notes_on_the_results": {"notes": ["The remaining notes are on the crystal's structure and ground state.", "A further run with spin–orbit coupling ended with markedly other moments than the ground state's, which may or may not be the coupling's doing."]}, "run_times": {"this_property": ["Our DFT code, r²SCAN single point with Bader charges (20 atoms, 180 k-points, spin-polarised): 29 min on 16 vCPUs (Intel Xeon)."]}}